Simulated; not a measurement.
{"fragment": "H", "formula": "H", "covered_by": "N*, 16 in the cell, or 13.8 a nm²", "face": "Al₃Sc(111)", "about": "Part of a network of reactions for the thermal atomic layer deposition of Al3Sc on itself. The slab was cut from the crystal at rev-vdW-DF2's lattice (a = 4.094 Å), and is 7.3 Å thick, with its lowest 50% of atoms held and Al and Sc outermost. In rev-vdW-DF2 it had the lowest surface energy of 9 endings of 5 low-index faces that aren't polar, each in its smallest cell, at chemical potentials midway between those of the film's equilibria with its two neighbouring solids. In rev-vdW-DF2's tests of this slab with Cl, CO and an adatom, a finer k-mesh than the energies' moved an energy of adsorption by up to 0.03 eV (2.3%), a wider cell (where the site was the same) by 0.04 eV (2.8%), and more held layers by 0.11 eV (7.6%), where the percentages are of those energies' mean size.", "method": "Plane-wave PAW DFT in our DFT code. rev-vdW-DF2 made the structures and vibrations, from starts that learned potentials proposed, and r²SCAN+rVV10, optB88-vdW and RPBE are single points on those structures. optB88-vdW is close kin to rev-vdW-DF2, so their agreement shows little. RPBE has no dispersion, so it binds large fragments too weakly, to the slab and to each other. A star marks what is adsorbed. Energies are electronic, with no zero-point energy unless they say so. PET-MAD ran with D3 dispersion. The slab is Al48Sc16, with its lowest 32 atoms held, in a cell of 1.16 nm² by 22.5 Å, with a dipole correction. Its k-mesh is 2×2 shifted for structures and 3×3 shifted for energies, which are extrapolated from a Gaussian smearing of 0.2 eV. Each energy had a search for lower electronic states. rev-vdW-DF2's also tested for a magnet, and the other methods have spin only where it found one. In a bond or a structure the slab's atoms are marked (s) and the layer's (l), and z is from the slab's highest atom under the layer alone. Atoms count as bonded within 1.22 times the sum of their covalent radii plus 0.1 Å, and hollows of different stacking aren't told apart. Wavenumbers are with the slab held still, so by the reduced mass the stretch of a bond to one of its atoms is too low, by up to about half where that atom is much the lighter. The layer is held still too, so the stretch of a heavy atom's bond to one of its light atoms can be several times too low. The layer's copies are spectators, and whatever the equation names is added to them. Every structure has that same count, which stay whole on the slab but are arranged anew, and its energy is taken against the layer alone, as its own search arranged it, which needn't be the lowest way. What is added can squeeze the spectators into the rest of a small cell, which can cost more than on a wide face at this coverage. Only a metal atom that is added, bare or in a complex, may bond to spectators, and not if one of its ligands is their like. Any other bond to one counts as another species, and so as another step. Whether such a layer would form, or last at a process's temperature, isn't tested here.", "the_layer_alone_in_rev-vdW-DF2": {"copies_by_their_bonds": {"N to 2 Al and 1 Sc": 8, "N to 3 Al and 2 Sc": 4, "N to 3 Al and 1 Sc": 4}, "copies_under_a_slab_atom": 8, "it_rebuilds_the_face": "It moves atoms of the slab by up to about 1.2 Å."}, "known_errors": ["Against 9 binding energies of H, O and small molecules on Ru, Rh and Ir, derived from measurements, the mean absolute error was 0.33 eV (29% of the mean size) in rev-vdW-DF2, 0.49 (43%) in r²SCAN+rVV10, 0.33 (29%) in optB88-vdW and 0.29 (25%) in RPBE. In rev-vdW-DF2, all of them were too strong. RPBE's error is mostly that of NH₃ and two alkanes, which it binds too weakly or not at all. In rev-vdW-DF2, 7 differences between them of over 0.2 eV (0.61 on average) were 25% off, and 100% had the right sign. So rev-vdW-DF2 missed our pass mark (0.2 eV and 25%, with differences under 50% off and 85% right in sign). Trends between faces are barely tested. No measured case had a halogen, a precursor or a large ligand, or was on Mo or a compound.", "That check is of clean faces. Among spectators only two values were checked, water's binding among O on Ru and CO's barrier to burning among O on Rh (with 0.44 of a layer, against the measured 0.5), and the mean absolute error was 0.18 eV (20% of the mean size) in rev-vdW-DF2, 0.33 (37%) in r²SCAN+rVV10, 0.18 (21%) in optB88-vdW and 0.27 (30%) in RPBE. These are too few for a pass.", "A lower arrangement may exist. A fragment that is no step's reactant has seldom had such a start.", "Of 161 random states and tops on covered faces, a search twice as long from another seed found one lower by over 0.1 eV for 29 (18%), by 1.12 eV at most, and only a higher one for 25. It found one for 1 of the 2 that had none.", "In 14 random cases with no spin in the narrower cells, VASP's r²SCAN+rVV10 gave the saddles' heights over their two ends within 0.008 eV of this program's on average (1.0% of their mean size), and 0.04 eV at worst."], "search": "The learned potential PET-MAD relaxed 64 starts, and then 32 changes to the lowest. Some were set aside, as two spectators came within bonding distance (13 starts); it bonded to a spectator (12 starts); one of the slab's atoms left its site (11 starts). Another learned potential relaxed the lowest again. DFT relaxed 3 of the proposed structures.", "reaction": "0.5 H2(g) → H*", "its_energy_eV": {"covered": {"rev-vdW-DF2": -0.79, "r²SCAN+rVV10": -0.99, "optB88-vdW": -0.8, "RPBE": -0.6, "range": "0.39 eV, 49% of their mean size (0.20 eV without RPBE)", "signs": "agree"}, "clean": {"rev-vdW-DF2": -0.43, "r²SCAN+rVV10": -0.51, "optB88-vdW": -0.43, "RPBE": -0.3}}, "rise_from_the_clean_face_eV": {"rev-vdW-DF2": -0.36, "r²SCAN+rVV10": -0.49, "optB88-vdW": -0.37, "RPBE": -0.3, "range": "0.19 eV, 50% of their mean size (0.13 eV without RPBE)", "signs": "agree"}, "in_rev-vdW-DF2": {"bonded": "H to 2 Al", "bonded_on_the_clean_face": "H to 2 Al and 1 Sc", "bonds_to_the_slab_Å": {"H1–Al(s)": [1.78, 1.78]}, "bader_charge_e": -0.81, "work_function_eV": {"the_layer_alone": 4.28, "with_it": 4.14}, "wavenumbers_cm-1": "733 1161 1304", "to_the_nearest_spectators_Å": ["H1–N(l) 2.66", "H1–N(l) 2.75", "H1–N(l) 2.75"], "structure_Å": "H1 0.00 0.00 0.73; Al(s) 1.42 -0.64 -0.13; Al(s) 0.15 1.55 -0.13; N(l) 2.01 1.17 -0.57; N(l) 0.52 -1.35 -1.61; N(l) -0.93 1.11 -1.60"}, "doubts": ["Some of these results are doubtful; see the notes after them."], "notes_on_the_results": {"doubts": ["H*, with the layer, moves an atom of the slab by about 1.65 Å, so it doesn't simply lie on the face as that was cut.", "The layer itself may not last. In rev-vdW-DF2 a structure of it in which one of the slab's atoms left its site lay 0.34 eV lower, and was set aside."]}, "run_times": ["a search for a fragment's layers with the learned potential PET-MAD (84 atoms): 2,096 s on 16 vCPUs (AMD EPYC).", "anneals by molecular dynamics, and relaxations with a learned potential, and not DFT (80 atoms): 84 s on one shared H100.", "relaxations with a learned potential, and not DFT, 2 runs (80 to 81 atoms): 1 s each on one shared H100.", "rev-vdW-DF2 relaxation of a slab in our DFT code, 7 runs (80 to 81 atoms): 59 to 147 s each on 16 vCPUs (AMD EPYC, Intel Xeon).", "rev-vdW-DF2 single point on a slab in our DFT code, with a search for lower electronic states, 5 runs (80 to 81 atoms): 21 to 234 s each on 16 vCPUs (AMD EPYC, Intel Xeon).", "a search for a fragment's poses with the learned potential PET-MAD (65 atoms): 67 s on 16 vCPUs (AMD EPYC).", "a search for a fragment's poses among spectators with the learned potential PET-MAD (81 atoms): 297 s on 16 vCPUs (AMD EPYC).", "r²SCAN+rVV10 single point on a slab in our DFT code, with a search for lower electronic states, 3 runs (80 to 81 atoms): 76 to 141 s each on 16 vCPUs (AMD EPYC, Intel Xeon).", "optB88-vdW single point on a slab in our DFT code, with a search for lower electronic states, 3 runs (80 to 81 atoms): 26 to 38 s each on 16 vCPUs (AMD EPYC).", "RPBE single point on a slab in our DFT code, with a search for lower electronic states, 3 runs (80 to 81 atoms): 23 to 36 s each on 16 vCPUs (AMD EPYC, Intel Xeon).", "rev-vdW-DF2 force constants of an adsorbate by finite differences in our DFT code (81 atoms): 48 s on 16 vCPUs (AMD EPYC)."]}